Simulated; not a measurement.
{"material": "amorphous SiSnO₄ on GaN", "family": "amorphous insulators on GaN and silicon carbide", "design": {"channel": "GaN", "host": "Sn", "guest": "Si", "share": 0.5, "nitrogen": 0}, "what": "one periodic stack of amorphous SiSnO₄ and GaN(0001), with two interfaces", "formula": "Ga120Sn20H18N120O89Si20", "method": "Quenched from the melt with the learned potential PET-MAD, and partly relaxed in r²SCAN with the channel's inner planes held. The barriers use this stack's line-up, HSE06 edges for the channel, and dielectric-dependent PBE0 edges for the vibrating glass. The channel is two mirrored halves, whose backs are capped with hydrogen and face each other across a gap.", "check_against_measurements": {"summary": "Barriers for holes were compared with 18 photoemission values from three groups, mostly of simple oxides on GaN. A change of insulator within one group's values was 0.63 eV off, against 1.03 eV for predicting no change, but among the metal oxides alone it was hardly better than predicting no change. Barriers for electrons failed the same check (1.6 eV off, no better than no change), and oxynitrides, the interface's own dipole and the other properties are unchecked.", "properties": {"barrier for holes": {"bar": "missed, with an error in a change of 0.63 eV, where 0.5 was allowed and predicting no change gives 1.03", "least_change_taken_as_resolved": "0.65 eV"}}, "failed": {"barrier for electrons": "an error in a change of 1.63 eV, against a bar of 0.50 and 1.60 for predicting no change"}}, "caveats": ["The hybrid's gaps of these glasses can miss those of real films by about 2 eV either way. Silica's is 9.9 eV against a measured 8.9 (Afanas'ev and Stesmans, 2000), and MgO's barriers on GaN are 2.3 eV for holes and 0.1 for electrons, against a measured 1.2 and 2.8 (Supardan and colleagues, 2019)."], "caution": "Some of these results are doubtful; see the notes after them.", "against_photoemission": "This very pair wasn't compared. In the check's SiO₂ on GaN, the barrier for holes is within 0.1 eV of the median of 2 series of measurements (whose values span 1.2 eV). This design may miss by another amount.", "quench_ps": 13.8, "barriers_ev": {"electrons": 0.049, "holes": 2.356}, "r2scan_gap_at_one_k_point_ev": 1.366, "largest_force_left_ev_angstrom": 0.239, "structure_from_learned_potential": {"lattice_angstrom": [[9.567, 5.524, 0.0], [-9.567, 5.524, 0.0], [0.0, 0.0, 47.78]], "sites_fractional": [["Ga", 0.0042, 0.5004, 0.5869], ["Ga", 0.1674, 0.8337, 0.5883], ["Ga", 0.9944, 0.9955, 0.5886], ["Ga", 0.1687, 0.3334, 0.5907], ["Ga", 0.3403, 0.6717, 0.5895], ["Ga", 0.3353, 0.171, 0.5881], ["Ga", 0.501, 0.5042, 0.587], ["Ga", 0.6704, 0.8418, 0.5879], ["Ga", 0.5051, 0.0056, 0.5879], ["Ga", 0.6691, 0.3341, 0.5859], ["Ga", 0.8365, 0.6669, 0.5854], ["Ga", 0.8419, 0.1682, 0.5875], ["N", 0.1711, 0.669, 0.5747], ["N", 0.3347, 0.0026, 0.5749], ["N", 0.1632, 0.1633, 0.5751], ["N", 0.3337, 0.5022, 0.5739], ["N", 0.5041, 0.8405, 0.5734], ["N", 0.5051, 0.338, 0.5732], ["N", 0.6695, 0.6709, 0.5748], ["N", 0.8348, 0.9985, 0.5723], ["N", 0.675, 0.1711, 0.5734], ["N", 0.8348, 0.4998, 0.5728], ["N", 0.0021, 0.8319, 0.5725], ["N", 0.0079, 0.3364, 0.5739], ["Ga", 0.1679, 0.6674, 0.5339], ["Ga", 0.3333, 0.0003, 0.5339], ["Ga", 0.1654, 0.1662, 0.5343], ["Ga", 0.3322, 0.5001, 0.5337], ["Ga", 0.5003, 0.8342, 0.5334], ["Ga", 0.5005, 0.334, 0.5329], ["Ga", 0.6668, 0.6676, 0.5335], ["Ga", 0.8336, 0.9993, 0.5328], ["Ga", 0.6682, 0.1668, 0.5331], ["Ga", 0.8336, 0.4997, 0.5326], ["Ga", 0.0009, 0.8339, 0.5328], ["Ga", 0.0018, 0.3334, 0.5336], ["N", 0.0, 0.5, 0.5195], ["N", 0.1667, 0.8333, 0.5195], ["N", 0.0, 0.0, 0.5195], ["N", 0.1667, 0.3333, 0.5195], ["N", 0.3333, 0.6667, 0.5195], ["N", 0.3333, 0.1667, 0.5195], ["N", 0.5, 0.5, 0.5195], ["N", 0.6667, 0.8333, 0.5195], ["N", 0.5, 0.0, 0.5195], ["N", 0.6667, 0.3333, 0.5195], ["N", 0.8333, 0.6667, 0.5195], ["N", 0.8333, 0.1667, 0.5195], ["Ga", 0.0, 0.5, 0.4785], ["Ga", 0.1667, 0.8333, 0.4785], ["Ga", 0.0, 0.0, 0.4785], ["Ga", 0.1667, 0.3333, 0.4785], ["Ga", 0.3333, 0.6667, 0.4785], ["Ga", 0.3333, 0.1667, 0.4785], ["Ga", 0.5, 0.5, 0.4785], ["Ga", 0.6667, 0.8333, 0.4785], ["Ga", 0.5, 0.0, 0.4785], ["Ga", 0.6667, 0.3333, 0.4785], ["Ga", 0.8333, 0.6667, 0.4785], ["Ga", 0.8333, 0.1667, 0.4785], ["N", 0.1667, 0.6667, 0.4651], ["N", 0.3333, 1.0, 0.4651], ["N", 0.1667, 0.1667, 0.4651], ["N", 0.3333, 0.5, 0.4651], ["N", 0.5, 0.8333, 0.4651], ["N", 0.5, 0.3333, 0.4651], ["N", 0.6667, 0.6667, 0.4651], ["N", 0.8333, 1.0, 0.4651], ["N", 0.6667, 0.1667, 0.4651], ["N", 0.8333, 0.5, 0.4651], ["N", 0.0, 0.8333, 0.4651], ["N", 1.0, 0.3333, 0.4651], ["Ga", 0.1667, 0.6667, 0.4242], ["Ga", 0.3333, 1.0, 0.4242], ["Ga", 0.1667, 0.1667, 0.4242], ["Ga", 0.3333, 0.5, 0.4242], ["Ga", 0.5, 0.8333, 0.4242], ["Ga", 0.5, 0.3333, 0.4242], ["Ga", 0.6667, 0.6667, 0.4242], ["Ga", 0.8333, 1.0, 0.4242], ["Ga", 0.6667, 0.1667, 0.4242], ["Ga", 0.8333, 0.5, 0.4242], ["Ga", 0.0, 0.8333, 0.4242], ["Ga", 1.0, 0.3333, 0.4242], ["N", 0.0, 0.5, 0.4108], ["N", 0.1667, 0.8333, 0.4108], ["N", 0.0, 0.0, 0.4108], ["N", 0.1667, 0.3333, 0.4108], ["N", 0.3333, 0.6667, 0.4108], ["N", 0.3333, 0.1667, 0.4108], ["N", 0.5, 0.5, 0.4108], ["N", 0.6667, 0.8333, 0.4108], ["N", 0.5, 0.0, 0.4108], ["N", 0.6667, 0.3333, 0.4108], ["N", 0.8333, 0.6667, 0.4108], ["N", 0.8333, 0.1667, 0.4108], ["Ga", 0.0, 0.5, 0.3698], ["Ga", 0.1667, 0.8333, 0.3698], ["Ga", 0.0, 0.0, 0.3698], ["Ga", 0.1667, 0.3333, 0.3698], ["Ga", 0.3333, 0.6667, 0.3698], ["Ga", 0.3333, 0.1667, 0.3698], ["Ga", 0.5, 0.5, 0.3698], ["Ga", 0.6667, 0.8333, 0.3698], ["Ga", 0.5, 0.0, 0.3698], ["Ga", 0.6667, 0.3333, 0.3698], ["Ga", 0.8333, 0.6667, 0.3698], ["Ga", 0.8333, 0.1667, 0.3698], ["N", 0.1667, 0.6667, 0.3564], ["N", 0.3333, 1.0, 0.3564], ["N", 0.1667, 0.1667, 0.3564], ["N", 0.3333, 0.5, 0.3564], ["N", 0.5, 0.8333, 0.3564], ["N", 0.5, 0.3333, 0.3564], ["N", 0.6667, 0.6667, 0.3564], ["N", 0.8333, 1.0, 0.3564], ["N", 0.6667, 0.1667, 0.3564], ["N", 0.8333, 0.5, 0.3564], ["N", 0.0, 0.8333, 0.3564], ["N", 1.0, 0.3333, 0.3564], ["H", 0.3333, 1.0, 0.335], ["H", 0.1667, 0.1667, 0.335], ["H", 0.3333, 0.5, 0.335], ["H", 0.5, 0.8333, 0.335], ["H", 0.6667, 0.6667, 0.335], ["H", 0.6667, 0.1667, 0.335], ["H", 0.8333, 0.5, 0.335], ["H", 0.0, 0.8333, 0.335], ["H", 1.0, 0.3333, 0.335], ["Ga", 0.9958, 0.4947, 0.9981], ["Ga", 0.1677, 0.8275, 0.9974], ["Ga", 0.0002, 0.9957, 0.0006], ["Ga", 0.1646, 0.3304, 0.9971], ["Ga", 0.3359, 0.6623, 0.0006], ["Ga", 0.334, 0.1616, 0.9995], ["Ga", 0.5018, 0.4963, 1.0], ["Ga", 0.671, 0.8311, 0.0031], ["Ga", 0.4999, 0.9932, 0.0014], ["Ga", 0.6634, 0.3278, 0.0003], ["Ga", 0.8338, 0.6646, 0.0013], ["Ga", 0.834, 0.1642, 1.0], ["N", 0.1653, 0.6596, 0.0123], ["N", 0.3318, 0.9933, 0.0133], ["N", 0.1672, 0.1647, 0.012], ["N", 0.3337, 0.4945, 0.0128], ["N", 0.5022, 0.8288, 0.0143], ["N", 0.4993, 0.3288, 0.0137], ["N", 0.6676, 0.6627, 0.0147], ["N", 0.8355, 0.0001, 0.0145], ["N", 0.6659, 0.1637, 0.0136], ["N", 0.83, 0.4952, 0.0127], ["N", 0.0032, 0.8286, 0.0135], ["N", 0.9991, 0.3325, 0.0129], ["Ga", 0.1661, 0.6659, 0.0534], ["Ga", 0.3324, 0.9988, 0.0539], ["Ga", 0.1671, 0.1672, 0.0534], ["Ga", 0.333, 0.4987, 0.0537], ["Ga", 0.4999, 0.8327, 0.0549], ["Ga", 0.4999, 0.3326, 0.0542], ["Ga", 0.6666, 0.6655, 0.055], ["Ga", 0.8342, 0.0009, 0.0548], ["Ga", 0.667, 0.1665, 0.0543], ["Ga", 0.8333, 0.4992, 0.054], ["Ga", 0.0013, 0.8329, 0.0541], ["Ga", 0.0005, 0.3339, 0.0536], ["N", 0.0, 0.5, 0.0678], ["N", 0.1667, 0.8333, 0.0678], ["N", 0.0, 0.0, 0.0678], ["N", 0.1667, 0.3333, 0.0678], ["N", 0.3333, 0.6667, 0.0678], ["N", 0.3333, 0.1667, 0.0678], ["N", 0.5, 0.5, 0.0678], ["N", 0.6667, 0.8333, 0.0678], ["N", 0.5, 0.0, 0.0678], ["N", 0.6667, 0.3333, 0.0678], ["N", 0.8333, 0.6667, 0.0678], ["N", 0.8333, 0.1667, 0.0678], ["Ga", 0.0, 0.5, 0.1087], ["Ga", 0.1667, 0.8333, 0.1087], ["Ga", 0.0, 0.0, 0.1087], ["Ga", 0.1667, 0.3333, 0.1087], ["Ga", 0.3333, 0.6667, 0.1087], ["Ga", 0.3333, 0.1667, 0.1087], ["Ga", 0.5, 0.5, 0.1087], ["Ga", 0.6667, 0.8333, 0.1087], ["Ga", 0.5, 0.0, 0.1087], ["Ga", 0.6667, 0.3333, 0.1087], ["Ga", 0.8333, 0.6667, 0.1087], ["Ga", 0.8333, 0.1667, 0.1087], ["N", 0.1667, 0.6667, 0.1221], ["N", 0.3333, 1.0, 0.1221], ["N", 0.1667, 0.1667, 0.1221], ["N", 0.3333, 0.5, 0.1221], ["N", 0.5, 0.8333, 0.1221], ["N", 0.5, 0.3333, 0.1221], ["N", 0.6667, 0.6667, 0.1221], ["N", 0.8333, 1.0, 0.1221], ["N", 0.6667, 0.1667, 0.1221], ["N", 0.8333, 0.5, 0.1221], ["N", 0.0, 0.8333, 0.1221], ["N", 1.0, 0.3333, 0.1221], ["Ga", 0.1667, 0.6667, 0.1631], ["Ga", 0.3333, 1.0, 0.1631], ["Ga", 0.1667, 0.1667, 0.1631], ["Ga", 0.3333, 0.5, 0.1631], ["Ga", 0.5, 0.8333, 0.1631], ["Ga", 0.5, 0.3333, 0.1631], ["Ga", 0.6667, 0.6667, 0.1631], ["Ga", 0.8333, 1.0, 0.1631], ["Ga", 0.6667, 0.1667, 0.1631], ["Ga", 0.8333, 0.5, 0.1631], ["Ga", 0.0, 0.8333, 0.1631], ["Ga", 1.0, 0.3333, 0.1631], ["N", 0.0, 0.5, 0.1765], ["N", 0.1667, 0.8333, 0.1765], ["N", 0.0, 0.0, 0.1765], ["N", 0.1667, 0.3333, 0.1765], ["N", 0.3333, 0.6667, 0.1765], ["N", 0.3333, 0.1667, 0.1765], ["N", 0.5, 0.5, 0.1765], ["N", 0.6667, 0.8333, 0.1765], ["N", 0.5, 0.0, 0.1765], ["N", 0.6667, 0.3333, 0.1765], ["N", 0.8333, 0.6667, 0.1765], ["N", 0.8333, 0.1667, 0.1765], ["Ga", 0.0, 0.5, 0.2174], ["Ga", 0.1667, 0.8333, 0.2174], ["Ga", 0.0, 0.0, 0.2174], ["Ga", 0.1667, 0.3333, 0.2174], ["Ga", 0.3333, 0.6667, 0.2174], ["Ga", 0.3333, 0.1667, 0.2174], ["Ga", 0.5, 0.5, 0.2174], ["Ga", 0.6667, 0.8333, 0.2174], ["Ga", 0.5, 0.0, 0.2174], ["Ga", 0.6667, 0.3333, 0.2174], ["Ga", 0.8333, 0.6667, 0.2174], ["Ga", 0.8333, 0.1667, 0.2174], ["N", 0.1667, 0.6667, 0.2308], ["N", 0.3333, 1.0, 0.2308], ["N", 0.1667, 0.1667, 0.2308], ["N", 0.3333, 0.5, 0.2308], ["N", 0.5, 0.8333, 0.2308], ["N", 0.5, 0.3333, 0.2308], ["N", 0.6667, 0.6667, 0.2308], ["N", 0.8333, 1.0, 0.2308], ["N", 0.6667, 0.1667, 0.2308], ["N", 0.8333, 0.5, 0.2308], ["N", 0.0, 0.8333, 0.2308], ["N", 1.0, 0.3333, 0.2308], ["H", 0.3333, 1.0, 0.2522], ["H", 0.1667, 0.1667, 0.2522], ["H", 0.3333, 0.5, 0.2522], ["H", 0.5, 0.8333, 0.2522], ["H", 0.6667, 0.6667, 0.2522], ["H", 0.6667, 0.1667, 0.2522], ["H", 0.8333, 0.5, 0.2522], ["H", 0.0, 0.8333, 0.2522], ["H", 1.0, 0.3333, 0.2522], ["Sn", 0.0274, 0.4057, 0.7458], ["O", 0.8685, 0.9319, 0.7818], ["Si", 0.3863, 0.9257, 0.8908], ["O", 0.3529, 0.3671, 0.9222], ["O", 0.8022, 0.6575, 0.7847], ["Sn", 0.7478, 0.5385, 0.751], ["O", 0.6701, 0.0166, 0.7605], ["Sn", 0.5322, 0.9279, 0.7922], ["O", 0.9874, 0.1023, 0.8562], ["O", 0.5158, 0.9881, 0.9628], ["O", 0.9557, 0.1417, 0.9151], ["Sn", 0.804, 0.8105, 0.6934], ["O", 0.7261, 0.116, 0.8688], ["O", 0.1513, 0.5208, 0.9137], ["O", 0.7405, 0.8835, 0.7263], ["Si", 0.6372, 0.9593, 0.857], ["O", 0.163, 0.5489, 0.7726], ["O", 0.3436, 0.5655, 0.6732], ["O", 0.6526, 0.6725, 0.6705], ["O", 0.2018, 0.1659, 0.8016], ["O", 0.4721, 0.088, 0.9039], ["O", 0.0419, 0.0658, 0.7292], ["Sn", 0.5574, 0.884, 0.7243], ["O", 0.7002, 0.8682, 0.8698], ["Sn", 0.4925, 0.1353, 0.9433], ["O", 0.9751, 0.8466, 0.8741], ["O", 0.1459, 0.8291, 0.7146], ["O", 0.8944, 0.997, 0.6763], ["Sn", 0.3803, 0.1709, 0.81], ["O", 0.3582, 0.7497, 0.7093], ["Si", 0.2508, 0.595, 0.6945], ["Sn", 0.8838, 0.0635, 0.7521], ["Sn", 0.8032, 0.4973, 0.9378], ["O", 0.4687, 0.3192, 0.8409], ["O", 0.4858, 0.5117, 0.6255], ["O", 0.3254, 0.4256, 0.7849], ["Sn", 0.5407, 0.186, 0.7481], ["O", 0.1908, 0.3265, 0.8801], ["O", 0.2121, 0.3459, 0.6278], ["Sn", 0.1652, 0.3492, 0.92], ["O", 0.3519, 0.7636, 0.8065], ["O", 0.2928, 0.3006, 0.7377], ["O", 0.8258, 0.8266, 0.9175], ["O", 0.1406, 0.3488, 0.9607], ["Si", 0.6083, 0.1909, 0.6461], ["Sn", 0.8885, 0.9631, 0.8858], ["O", 0.489, 0.0861, 0.7867], ["O", 0.964, 0.9541, 0.9638], ["O", 0.4867, 0.022, 0.7219], ["O", 0.1344, 0.8271, 0.6261], ["O", 0.4774, 0.9048, 0.867], ["O", 0.1691, 0.4693, 0.7159], ["O", 0.664, 0.858, 0.626], ["O", 0.6118, 0.4519, 0.9139], ["O", 0.6837, 0.9903, 0.921], ["Si", 0.4991, 0.4969, 0.9307], ["O", 0.2641, 0.0514, 0.7475], ["O", 0.6865, 0.8192, 0.964], ["O", 0.0162, 0.8592, 0.8143], ["O", 0.8418, 0.4948, 0.6719], ["Sn", 0.6033, 0.4165, 0.8694], ["O", 0.3503, 0.1565, 0.9617], ["O", 0.9678, 0.3348, 0.8662], ["Si", 0.4129, 0.3962, 0.7608], ["O", 0.0194, 0.8338, 0.7596], ["Sn", 0.7698, 0.0291, 0.6529], ["Sn", 0.5094, 0.7023, 0.6517], ["O", 0.977, 0.5251, 0.9596], ["O", 0.7296, 0.1814, 0.662], ["O", 0.3548, 0.6828, 0.9621], ["Si", 0.9027, 0.6712, 0.8759], ["O", 0.2479, 0.8173, 0.764], ["O", 0.4621, 0.2909, 0.7753], ["O", 0.0483, 0.2587, 0.774], ["O", 0.9178, 0.6127, 0.9068], ["O", 0.5206, 0.6451, 0.9199], ["O", 0.2683, 0.1272, 0.6971], ["O", 0.654, 0.9687, 0.8236], ["O", 0.1438, 0.6404, 0.6796], ["O", 0.8262, 0.6681, 0.7168], ["O", 0.6918, 0.3509, 0.6273], ["O", 0.7424, 0.6119, 0.8655], ["O", 0.8232, 0.673, 0.961], ["Si", 0.427, 0.2516, 0.6885], ["O", 0.5387, 0.5006, 0.9631], ["Si", 0.0693, 0.2728, 0.8569], ["O", 0.7438, 0.3622, 0.8693], ["O", 0.8843, 0.2219, 0.7318], ["Si", 0.8311, 0.8235, 0.9503], ["Si", 0.9883, 0.8062, 0.6377], ["O", 0.3739, 0.7154, 0.6256], ["Sn", 0.1316, 0.8594, 0.8455], ["O", 0.3679, 0.2303, 0.6238], ["Si", 0.1684, 0.8795, 0.7471], ["Si", 0.8471, 0.4894, 0.639], ["Sn", 0.9804, 0.6389, 0.6986], ["Si", 0.8181, 0.1385, 0.93], ["O", 0.5557, 0.5248, 0.7493], ["O", 0.6655, 0.3198, 0.9594], ["O", 0.9487, 0.5352, 0.735], ["O", 0.9708, 0.7902, 0.6713], ["Sn", 0.3189, 0.8957, 0.6845], ["O", 0.7197, 0.3504, 0.759], ["O", 0.8089, 0.2697, 0.9139], ["O", 0.3999, 0.3604, 0.6708], ["O", 0.588, 0.8885, 0.6781], ["O", 0.1782, 0.8186, 0.9592], ["O", 0.3705, 0.8176, 0.9168], ["Sn", 0.5303, 0.8134, 0.9377], ["Si", 0.9239, 0.8222, 0.7866], ["Si", 0.2898, 0.704, 0.7753], ["O", 0.3147, 0.0059, 0.8331], ["O", 0.831, 0.1689, 0.9624], ["Si", 0.1752, 0.2966, 0.7969], ["O", 0.9488, 0.9129, 0.6234], ["O", 0.0062, 0.6566, 0.8541], ["Sn", 0.1831, 0.667, 0.9394], ["O", 0.9691, 0.4771, 0.624], ["O", 0.5226, 0.2996, 0.7164], ["O", 0.8592, 0.641, 0.6253], ["O", 0.1334, 0.3366, 0.8265], ["O", 0.5308, 0.0688, 0.6236], ["Si", 0.8138, 0.2736, 0.8787], ["O", 0.4974, 0.1896, 0.6675], ["Si", 0.207, 0.139, 0.7278], ["O", 0.4496, 0.7651, 0.7604], ["O", 0.8913, 0.1462, 0.6218], ["O", 0.2302, 0.8789, 0.8826], ["Si", 0.3576, 0.3586, 0.6382]]}, "structure_after_r2scan": {"lattice_angstrom": [[9.567, 5.524, 0.0], [-9.567, 5.524, 0.0], [0.0, 0.0, 47.78]], "sites_fractional": [["Ga", 0.9992, 0.4979, 0.5872], ["Ga", 0.1634, 0.8317, 0.5886], ["Ga", 0.9926, 0.9931, 0.5875], ["Ga", 0.1689, 0.3334, 0.5897], ["Ga", 0.3333, 0.669, 0.5876], ["Ga", 0.3327, 0.1695, 0.587], ["Ga", 0.4988, 0.5057, 0.5861], ["Ga", 0.6664, 0.8409, 0.588], ["Ga", 0.5015, 0.0059, 0.587], ["Ga", 0.664, 0.3331, 0.5854], ["Ga", 0.8323, 0.6653, 0.5851], ["Ga", 0.8372, 0.1681, 0.5869], ["N", 0.1643, 0.667, 0.5746], ["N", 0.3307, 0.0003, 0.575], ["N", 0.1614, 0.1622, 0.5749], ["N", 0.3314, 0.5011, 0.5733], ["N", 0.5002, 0.8392, 0.5737], ["N", 0.5019, 0.3386, 0.5731], ["N", 0.6675, 0.6721, 0.5749], ["N", 0.8321, 0.9991, 0.573], ["N", 0.6699, 0.1712, 0.5733], ["N", 0.8302, 0.4983, 0.5732], ["N", 0.9987, 0.8299, 0.5728], ["N", 0.0053, 0.3352, 0.5744], ["Ga", 0.1666, 0.6671, 0.5335], ["Ga", 0.3325, 0.9996, 0.5335], ["Ga", 0.1653, 0.1663, 0.5337], ["Ga", 0.3319, 0.4997, 0.533], ["Ga", 0.5001, 0.8341, 0.5331], ["Ga", 0.5003, 0.3342, 0.5325], ["Ga", 0.6667, 0.6679, 0.5331], ["Ga", 0.8332, 0.9995, 0.5328], ["Ga", 0.6675, 0.167, 0.5327], ["Ga", 0.8332, 0.4996, 0.5324], ["Ga", 0.0007, 0.8336, 0.5326], ["Ga", 0.0017, 0.3336, 0.5335], ["N", 0.0, 0.5, 0.5195], ["N", 0.1667, 0.8333, 0.5195], ["N", 0.0, 0.0, 0.5195], ["N", 0.1667, 0.3333, 0.5195], ["N", 0.3333, 0.6667, 0.5195], ["N", 0.3333, 0.1667, 0.5195], ["N", 0.5, 0.5, 0.5195], ["N", 0.6667, 0.8333, 0.5195], ["N", 0.5, 0.0, 0.5195], ["N", 0.6667, 0.3333, 0.5195], ["N", 0.8333, 0.6667, 0.5195], ["N", 0.8333, 0.1667, 0.5195], ["Ga", 0.0, 0.5, 0.4785], ["Ga", 0.1667, 0.8333, 0.4785], ["Ga", 0.0, 0.0, 0.4785], ["Ga", 0.1667, 0.3333, 0.4785], ["Ga", 0.3333, 0.6667, 0.4785], ["Ga", 0.3333, 0.1667, 0.4785], ["Ga", 0.5, 0.5, 0.4785], ["Ga", 0.6667, 0.8333, 0.4785], ["Ga", 0.5, 0.0, 0.4785], ["Ga", 0.6667, 0.3333, 0.4785], ["Ga", 0.8333, 0.6667, 0.4785], ["Ga", 0.8333, 0.1667, 0.4785], ["N", 0.1667, 0.6667, 0.4651], ["N", 0.3333, 1.0, 0.4651], ["N", 0.1667, 0.1667, 0.4651], ["N", 0.3333, 0.5, 0.4651], ["N", 0.5, 0.8333, 0.4651], ["N", 0.5, 0.3333, 0.4651], ["N", 0.6667, 0.6667, 0.4651], ["N", 0.8333, 1.0, 0.4651], ["N", 0.6667, 0.1667, 0.4651], ["N", 0.8333, 0.5, 0.4651], ["N", 0.0, 0.8333, 0.4651], ["N", 1.0, 0.3333, 0.4651], ["Ga", 0.1667, 0.6667, 0.4242], ["Ga", 0.3333, 1.0, 0.4242], ["Ga", 0.1667, 0.1667, 0.4242], ["Ga", 0.3333, 0.5, 0.4242], ["Ga", 0.5, 0.8333, 0.4242], ["Ga", 0.5, 0.3333, 0.4242], ["Ga", 0.6667, 0.6667, 0.4242], ["Ga", 0.8333, 1.0, 0.4242], ["Ga", 0.6667, 0.1667, 0.4242], ["Ga", 0.8333, 0.5, 0.4242], ["Ga", 0.0, 0.8333, 0.4242], ["Ga", 1.0, 0.3333, 0.4242], ["N", 0.0, 0.5, 0.4108], ["N", 0.1667, 0.8333, 0.4108], ["N", 0.0, 0.0, 0.4108], ["N", 0.1667, 0.3333, 0.4108], ["N", 0.3333, 0.6667, 0.4108], ["N", 0.3333, 0.1667, 0.4108], ["N", 0.5, 0.5, 0.4108], ["N", 0.6667, 0.8333, 0.4108], ["N", 0.5, 0.0, 0.4108], ["N", 0.6667, 0.3333, 0.4108], ["N", 0.8333, 0.6667, 0.4108], ["N", 0.8333, 0.1667, 0.4108], ["Ga", 0.0, 0.5, 0.3698], ["Ga", 0.1667, 0.8333, 0.3698], ["Ga", 0.0, 0.0, 0.3698], ["Ga", 0.1667, 0.3333, 0.3698], ["Ga", 0.3333, 0.6667, 0.3698], ["Ga", 0.3333, 0.1667, 0.3698], ["Ga", 0.5, 0.5, 0.3698], ["Ga", 0.6667, 0.8333, 0.3698], ["Ga", 0.5, 0.0, 0.3698], ["Ga", 0.6667, 0.3333, 0.3698], ["Ga", 0.8333, 0.6667, 0.3698], ["Ga", 0.8333, 0.1667, 0.3698], ["N", 0.1667, 0.6667, 0.3564], ["N", 0.3333, 1.0, 0.3564], ["N", 0.1667, 0.1667, 0.3564], ["N", 0.3333, 0.5, 0.3564], ["N", 0.5, 0.8333, 0.3564], ["N", 0.5, 0.3333, 0.3564], ["N", 0.6667, 0.6667, 0.3564], ["N", 0.8333, 1.0, 0.3564], ["N", 0.6667, 0.1667, 0.3564], ["N", 0.8333, 0.5, 0.3564], ["N", 0.0, 0.8333, 0.3564], ["N", 1.0, 0.3333, 0.3564], ["H", 0.3333, 1.0, 0.335], ["H", 0.1667, 0.1667, 0.335], ["H", 0.3333, 0.5, 0.335], ["H", 0.5, 0.8333, 0.335], ["H", 0.6667, 0.6667, 0.335], ["H", 0.6667, 0.1667, 0.335], ["H", 0.8333, 0.5, 0.335], ["H", 0.0, 0.8333, 0.335], ["H", 1.0, 0.3333, 0.335], ["Ga", 0.9967, 0.4981, 0.9983], ["Ga", 0.1684, 0.8303, 0.998], ["Ga", 0.0018, 0.9991, 0.0009], ["Ga", 0.1658, 0.3333, 0.9976], ["Ga", 0.3369, 0.6649, 0.0011], ["Ga", 0.3357, 0.1645, 0.9995], ["Ga", 0.5025, 0.4994, 0.0003], ["Ga", 0.6727, 0.8342, 0.0031], ["Ga", 0.5009, 0.9964, 0.0017], ["Ga", 0.6657, 0.3324, 0.9999], ["Ga", 0.835, 0.6685, 0.0013], ["Ga", 0.835, 0.1669, 0.9998], ["N", 0.1662, 0.662, 0.0126], ["N", 0.333, 0.9959, 0.0134], ["N", 0.1692, 0.1677, 0.0121], ["N", 0.3346, 0.4971, 0.013], ["N", 0.504, 0.832, 0.0142], ["N", 0.5012, 0.3321, 0.0136], ["N", 0.669, 0.666, 0.0147], ["N", 0.8367, 0.0032, 0.0145], ["N", 0.6674, 0.1676, 0.0133], ["N", 0.8316, 0.4992, 0.0125], ["N", 0.0039, 0.8314, 0.0136], ["N", 0.9999, 0.3352, 0.0128], ["Ga", 0.166, 0.6661, 0.0537], ["Ga", 0.3325, 0.9992, 0.0541], ["Ga", 0.1674, 0.1676, 0.0535], ["Ga", 0.3331, 0.4989, 0.0539], ["Ga", 0.5003, 0.8332, 0.055], ["Ga", 0.5001, 0.333, 0.0542], ["Ga", 0.6668, 0.6661, 0.055], ["Ga", 0.8342, 0.0013, 0.0548], ["Ga", 0.6672, 0.1672, 0.0542], ["Ga", 0.8333, 0.4997, 0.0541], ["Ga", 0.0012, 0.8332, 0.0543], ["Ga", 0.0005, 0.3341, 0.0536], ["N", 0.0, 0.5, 0.0678], ["N", 0.1667, 0.8333, 0.0678], ["N", 0.0, 0.0, 0.0678], ["N", 0.1667, 0.3333, 0.0678], ["N", 0.3333, 0.6667, 0.0678], ["N", 0.3333, 0.1667, 0.0678], ["N", 0.5, 0.5, 0.0678], ["N", 0.6667, 0.8333, 0.0678], ["N", 0.5, 0.0, 0.0678], ["N", 0.6667, 0.3333, 0.0678], ["N", 0.8333, 0.6667, 0.0678], ["N", 0.8333, 0.1667, 0.0678], ["Ga", 0.0, 0.5, 0.1087], ["Ga", 0.1667, 0.8333, 0.1087], ["Ga", 0.0, 0.0, 0.1087], ["Ga", 0.1667, 0.3333, 0.1087], ["Ga", 0.3333, 0.6667, 0.1087], ["Ga", 0.3333, 0.1667, 0.1087], ["Ga", 0.5, 0.5, 0.1087], ["Ga", 0.6667, 0.8333, 0.1087], ["Ga", 0.5, 0.0, 0.1087], ["Ga", 0.6667, 0.3333, 0.1087], ["Ga", 0.8333, 0.6667, 0.1087], ["Ga", 0.8333, 0.1667, 0.1087], ["N", 0.1667, 0.6667, 0.1221], ["N", 0.3333, 1.0, 0.1221], ["N", 0.1667, 0.1667, 0.1221], ["N", 0.3333, 0.5, 0.1221], ["N", 0.5, 0.8333, 0.1221], ["N", 0.5, 0.3333, 0.1221], ["N", 0.6667, 0.6667, 0.1221], ["N", 0.8333, 1.0, 0.1221], ["N", 0.6667, 0.1667, 0.1221], ["N", 0.8333, 0.5, 0.1221], ["N", 0.0, 0.8333, 0.1221], ["N", 1.0, 0.3333, 0.1221], ["Ga", 0.1667, 0.6667, 0.1631], ["Ga", 0.3333, 1.0, 0.1631], ["Ga", 0.1667, 0.1667, 0.1631], ["Ga", 0.3333, 0.5, 0.1631], ["Ga", 0.5, 0.8333, 0.1631], ["Ga", 0.5, 0.3333, 0.1631], ["Ga", 0.6667, 0.6667, 0.1631], ["Ga", 0.8333, 1.0, 0.1631], ["Ga", 0.6667, 0.1667, 0.1631], ["Ga", 0.8333, 0.5, 0.1631], ["Ga", 0.0, 0.8333, 0.1631], ["Ga", 1.0, 0.3333, 0.1631], ["N", 0.0, 0.5, 0.1765], ["N", 0.1667, 0.8333, 0.1765], ["N", 0.0, 0.0, 0.1765], ["N", 0.1667, 0.3333, 0.1765], ["N", 0.3333, 0.6667, 0.1765], ["N", 0.3333, 0.1667, 0.1765], ["N", 0.5, 0.5, 0.1765], ["N", 0.6667, 0.8333, 0.1765], ["N", 0.5, 0.0, 0.1765], ["N", 0.6667, 0.3333, 0.1765], ["N", 0.8333, 0.6667, 0.1765], ["N", 0.8333, 0.1667, 0.1765], ["Ga", 0.0, 0.5, 0.2174], ["Ga", 0.1667, 0.8333, 0.2174], ["Ga", 0.0, 0.0, 0.2174], ["Ga", 0.1667, 0.3333, 0.2174], ["Ga", 0.3333, 0.6667, 0.2174], ["Ga", 0.3333, 0.1667, 0.2174], ["Ga", 0.5, 0.5, 0.2174], ["Ga", 0.6667, 0.8333, 0.2174], ["Ga", 0.5, 0.0, 0.2174], ["Ga", 0.6667, 0.3333, 0.2174], ["Ga", 0.8333, 0.6667, 0.2174], ["Ga", 0.8333, 0.1667, 0.2174], ["N", 0.1667, 0.6667, 0.2308], ["N", 0.3333, 1.0, 0.2308], ["N", 0.1667, 0.1667, 0.2308], ["N", 0.3333, 0.5, 0.2308], ["N", 0.5, 0.8333, 0.2308], ["N", 0.5, 0.3333, 0.2308], ["N", 0.6667, 0.6667, 0.2308], ["N", 0.8333, 1.0, 0.2308], ["N", 0.6667, 0.1667, 0.2308], ["N", 0.8333, 0.5, 0.2308], ["N", 0.0, 0.8333, 0.2308], ["N", 1.0, 0.3333, 0.2308], ["H", 0.3333, 1.0, 0.2522], ["H", 0.1667, 0.1667, 0.2522], ["H", 0.3333, 0.5, 0.2522], ["H", 0.5, 0.8333, 0.2522], ["H", 0.6667, 0.6667, 0.2522], ["H", 0.6667, 0.1667, 0.2522], ["H", 0.8333, 0.5, 0.2522], ["H", 0.0, 0.8333, 0.2522], ["H", 1.0, 0.3333, 0.2522], ["Sn", 0.0062, 0.4221, 0.749], ["O", 0.8852, 0.956, 0.7839], ["Si", 0.3846, 0.9281, 0.8919], ["O", 0.3588, 0.3786, 0.9214], ["O", 0.8156, 0.6817, 0.7834], ["Sn", 0.747, 0.562, 0.7503], ["O", 0.6515, 0.0157, 0.7695], ["Sn", 0.499, 0.9502, 0.8011], ["O", 0.9858, 0.1194, 0.8553], ["O", 0.5188, 0.9936, 0.9629], ["O", 0.9585, 0.1477, 0.9151], ["Sn", 0.7858, 0.8233, 0.6946], ["O", 0.7197, 0.1285, 0.8657], ["O", 0.1532, 0.5269, 0.9142], ["O", 0.7252, 0.8937, 0.7301], ["Si", 0.6395, 0.9638, 0.8594], ["O", 0.1275, 0.5671, 0.7781], ["O", 0.3291, 0.5568, 0.6767], ["O", 0.6193, 0.6883, 0.6756], ["O", 0.1985, 0.1929, 0.8024], ["O", 0.463, 0.0904, 0.9042], ["O", 0.0328, 0.0995, 0.7316], ["Sn", 0.5413, 0.8717, 0.7404], ["O", 0.7154, 0.8846, 0.871], ["Sn", 0.5021, 0.1449, 0.9432], ["O", 0.9925, 0.864, 0.8716], ["O", 0.1765, 0.8744, 0.7112], ["O", 0.845, 0.0034, 0.6778], ["Sn", 0.3759, 0.2034, 0.8127], ["O", 0.3701, 0.7429, 0.7174], ["Si", 0.2515, 0.5984, 0.6989], ["Sn", 0.8773, 0.0836, 0.7563], ["Sn", 0.8108, 0.5132, 0.937], ["O", 0.4803, 0.3582, 0.8403], ["O", 0.4825, 0.5119, 0.6253], ["O", 0.3216, 0.4532, 0.7855], ["Sn", 0.5303, 0.202, 0.7494], ["O", 0.1892, 0.3356, 0.8803], ["O", 0.2122, 0.3338, 0.627], ["Sn", 0.1694, 0.3576, 0.9204], ["O", 0.2845, 0.7998, 0.8131], ["O", 0.2933, 0.3302, 0.7385], ["O", 0.8388, 0.8395, 0.9171], ["O", 0.1465, 0.3529, 0.9609], ["Si", 0.5799, 0.1839, 0.6474], ["Sn", 0.9066, 0.9764, 0.8852], ["O", 0.4724, 0.1057, 0.7879], ["O", 0.9691, 0.962, 0.964], ["O", 0.4825, 0.0156, 0.7263], ["O", 0.1247, 0.827, 0.6268], ["O", 0.481, 0.9044, 0.8699], ["O", 0.1469, 0.4772, 0.7191], ["O", 0.6429, 0.8483, 0.6267], ["O", 0.6198, 0.4727, 0.9142], ["O", 0.6823, 0.997, 0.9205], ["Si", 0.5021, 0.5101, 0.931], ["O", 0.2628, 0.0821, 0.7476], ["O", 0.692, 0.8289, 0.9636], ["O", 0.0565, 0.8764, 0.8078], ["O", 0.8572, 0.5103, 0.6731], ["Sn", 0.6111, 0.4432, 0.8704], ["O", 0.3572, 0.161, 0.9617], ["O", 0.9637, 0.3474, 0.8671], ["Si", 0.4105, 0.4219, 0.7621], ["O", 0.0161, 0.858, 0.7533], ["Sn", 0.7249, 0.0269, 0.6511], ["Sn", 0.4781, 0.6877, 0.6501], ["O", 0.9778, 0.5299, 0.9594], ["O", 0.6917, 0.1753, 0.6673], ["O", 0.3563, 0.6879, 0.9627], ["Si", 0.9174, 0.6901, 0.8741], ["O", 0.2399, 0.8359, 0.7615], ["O", 0.4587, 0.3159, 0.7765], ["O", 0.0435, 0.2833, 0.7759], ["O", 0.9257, 0.6255, 0.9052], ["O", 0.5235, 0.6578, 0.9199], ["O", 0.2397, 0.1484, 0.6977], ["O", 0.6291, 0.9439, 0.8258], ["O", 0.1779, 0.6847, 0.6838], ["O", 0.8208, 0.6855, 0.7156], ["O", 0.6737, 0.3497, 0.6316], ["O", 0.756, 0.6333, 0.8643], ["O", 0.8262, 0.6814, 0.9607], ["Si", 0.4017, 0.237, 0.6883], ["O", 0.5378, 0.5112, 0.9634], ["Si", 0.0672, 0.2889, 0.8576], ["O", 0.7363, 0.3702, 0.8713], ["O", 0.8546, 0.2341, 0.7386], ["Si", 0.837, 0.8336, 0.9499], ["Si", 0.9785, 0.8099, 0.6373], ["O", 0.3385, 0.6849, 0.6247], ["Sn", 0.1576, 0.8576, 0.8407], ["O", 0.3767, 0.2259, 0.6233], ["Si", 0.173, 0.9119, 0.7446], ["Si", 0.837, 0.4896, 0.6401], ["Sn", 0.9872, 0.6674, 0.6976], ["Si", 0.8195, 0.1424, 0.9298], ["O", 0.554, 0.549, 0.75], ["O", 0.6706, 0.3319, 0.9587], ["O", 0.9479, 0.5634, 0.7344], ["O", 0.9617, 0.8052, 0.6715], ["Sn", 0.3605, 0.9001, 0.6919], ["O", 0.7121, 0.3706, 0.7574], ["O", 0.8045, 0.2697, 0.9137], ["O", 0.4141, 0.3593, 0.6686], ["O", 0.5058, 0.883, 0.6706], ["O", 0.1754, 0.8208, 0.9599], ["O", 0.3677, 0.8237, 0.9182], ["Sn", 0.5316, 0.8231, 0.9385], ["Si", 0.9409, 0.8449, 0.7843], ["Si", 0.2487, 0.7232, 0.7818], ["O", 0.33, 0.0456, 0.8367], ["O", 0.8325, 0.1725, 0.9622], ["Si", 0.1723, 0.3238, 0.7982], ["O", 0.9412, 0.9182, 0.6232], ["O", 0.0102, 0.6647, 0.8511], ["Sn", 0.1847, 0.6719, 0.9401], ["O", 0.9531, 0.4729, 0.6242], ["O", 0.5062, 0.2875, 0.7148], ["O", 0.8486, 0.6419, 0.6265], ["O", 0.1343, 0.3645, 0.8279], ["O", 0.528, 0.0656, 0.6239], ["Si", 0.8079, 0.2807, 0.8789], ["O", 0.4397, 0.1309, 0.6697], ["Si", 0.1969, 0.1694, 0.7292], ["O", 0.4177, 0.77, 0.7751], ["O", 0.8535, 0.1552, 0.6236], ["O", 0.2328, 0.8717, 0.8798], ["Si", 0.3609, 0.3532, 0.6365]]}, "definitions": "The barrier for holes is the channel's valence edge less the insulator's, and that for electrons is the insulator's conduction edge less the channel's. By our own rule, the glass's valence edge passes over one filled level for every 20 anions, which in oxides usually puts it 0.2 to 0.7 eV under the highest, and with nitrogen can put it further. Its conduction edge passes over up to as many empty levels that are spread over fewer than ten atoms.", "notes_on_the_results": {"known_limit": "Against 12 measured cases on GaN and SiC, ten of this method's conduction edges were within about 0.8 eV, as often high as low. MgO's was about 3 eV too low, and that of an oxide of Al and Ti 1.5 eV too high. So a change in the barrier for electrons between insulators was no better than predicting none. "}, "run_times": ["r²SCAN and HSE06 on the channel's crystal (4 atoms): 11 s on 16 vCPUs (Intel Xeon).", "melt, quench and vibrations of the glass with PET-MAD, 6 runs (114 atoms): 2,376 to 2,597 s each on 4 vCPUs (AMD EPYC).", "r²SCAN relaxation of the glass in the DFT code, 6 runs (114 atoms): 171 to 1,532 s each on 16 vCPUs (AMD EPYC, Intel Xeon).", "levels of the glass in the DFT code, once with HSE06 and twice with dielectric-dependent PBE0, 6 runs (114 atoms): 334 to 746 s each on 16 vCPUs (AMD EPYC, Intel Xeon).", "melt and quench of the insulator on the channel with PET-MAD, 10 runs (297 atoms): 1,121 to 2,163 s each on 16 vCPUs (AMD EPYC, Intel Xeon).", "r²SCAN relaxation of the stack in the DFT code, 10 runs (387 atoms): 401 to 1,126 s each on 16 vCPUs (AMD EPYC, Intel Xeon)."]}